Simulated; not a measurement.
{"material": "amorphous SiO₂/largely crystalline HfO₂ with an oxide layer of 75% Sn and 25% Sc", "family": "dipole layers between amorphous silica and largely crystalline hafnia", "design": {"dopant": "Sc", "codopant": "Sn", "share": 75}, "added_cations_1e14_per_cm2": {"Sc": 1.81, "Sn": 5.44}, "method": "Learned potentials made this structure. NEP89 quenched the two films, and PET-MAD relaxed them, and then, with every mass set to 25 u, melted the middle of the stack at 5000 K, held it at 3200 K for 4.5 ps, cooled it to 1400 K in 9 ps and then to 100 K, and relaxed it. r²SCAN at 500 eV (PAW, Γ point, dipole correction) then relaxed it for up to 12 steps, towards 0.12 eV/Å. Atoms tagged 0 stayed where the potentials put them, and those tagged 2 moved as one body. The undoped stacks' and crystalline oxides' values were calculated beforehand in the DFT code, with the same PAW files. A threshold shift is the vacuum step of a blank, which is the same stack with a layer of HfO₂, less this stack's.", "check_against_measurements": "This method missed its check: for six elements, differences between mean shifts were 0.32 V off, where 0.25 was allowed and predicting no change gives 0.44. That supports a large change's direction, and not its size. The other quantities are unchecked. Measured with Sc alone, in other stacks: −0.05 V for a whole film of its oxide, with fixed charge taken out (Adachi et al., ECS Transactions 11(4), 157, 2007). No measured shift was compared for Sn.", "limits": "There is no silicon channel, gate metal or fixed charge, and the layer was put at the interface by hand. The potentials have no explicit long-range electrostatics. PET-MAD's energies favour large dipoles more than r²SCAN's do, so it probably exaggerates differences between layers. The slab's free faces can set its gap. The melt's height is fixed by an assumed volume for each oxide, which the added thickness mostly repeats.", "note": "This is one small glass. Its step scatters from glass to glass by 0.6 to 1.2 V, depending on the layer, so only the mean of many is a prediction. A state's shares are as the DFT code divides it among the atoms, and another division would give other shares.", "zero_of_the_shifts": "The blank only adds HfO₂ to HfO₂, which should shift nothing, yet its vacuum step lies 0.26 ± 0.05 V from that of the stack with no layer, for an unknown cause. So the zero of these shifts is unsure by about that much, and those from the blank were mostly more negative than the measured ones. This layer's mean shift is negative from the blank and positive from the stack with no layer, so the calculation doesn't show which way it moves a threshold.", "threshold_shift_of_all_cells_V": {"mean": -0.063, "standard_error": 0.071, "cells": 120, "mean_from_the_stack_with_no_layer": 0.221}, "left_out_of_the_mean_because": "the gap was under 0.2 eV", "r2SCAN": {"vacuum_step_hafnia_less_silica_eV": 0.717, "slab_gap_eV": 0.131, "highest_filled_state_shares": {"O": 0.96, "Si": 0.0, "Hf": 0.02, "Sn": 0.01, "Sc": 0.01}, "lowest_empty_state_shares": {"O": 0.39, "Si": 0.61, "Hf": 0.0, "Sn": 0.0, "Sc": 0.0}, "threshold_shift_V": -1.513, "largest_force_left_eV_per_angstrom": 0.089, "dopants": {"Sc": {"effective_coordination_number": 4.68, "oxygen_bond_angstrom": 2.068, "share_of_its_oxygens_on_Si": 0.22, "share_of_its_oxygens_on_Hf": 0.78}, "Sn": {"effective_coordination_number": 5.28, "oxygen_bond_angstrom": 2.058, "share_of_its_oxygens_on_Si": 0.23, "share_of_its_oxygens_on_Hf": 0.62}}, "Si_O_Si_bridges": 43, "oxygens_on_one_Si": 9, "O_O_bonds": 0}, "structure_from_the_learned_potentials": {"cell_angstrom": [10.5, 10.5, 29.0], "elements": "O Si O O Si O O O Si O O O Si Si O O Si O O Si Si Si O O O O O O O Si Si O O Si O Si Si O Si O O O O O O O Si O O Si O Si O Si O Si O O O Si O O O Si O O Si Si O O O O O O Hf O O Hf O Hf O Hf O O Hf O O O O O O Hf O O Hf Hf O O Hf O Hf O O O O O O Hf Hf Hf O Hf O Hf Hf O Hf O O O O Hf O O O Hf Hf O O Hf O O O Hf O O Hf O O O Hf O O O Sn O Sn O Sc O O O Sn O Sn O O Sn O Sc O O O O O O Sn", "tags": "11101001111001111000000001101101110011010000100011111010011010010000101122212222121121212211212111112211211111222112112211221221122212111222122111111111111111111111111", "positions_angstrom": [[0.431, 9.088, 12.07], [9.548, 9.92, 11.947], [5.98, 6.158, 9.051], [5.727, 4.44, 7.258], [4.16, 7.434, 11.618], [9.86, 3.636, 5.858], [4.069, 10.345, 7.597], [7.793, 7.724, 10.452], [2.326, 1.112, 10.923], [6.735, 3.662, 9.476], [4.785, 5.98, 11.821], [3.89, 1.062, 5.255], [5.192, 7.603, 6.043], [3.959, 9.49, 13.842], [0.854, 5.439, 10.302], [3.14, 5.891, 9.12], [1.59, 6.408, 9.254], [2.062, 2.992, 5.607], [9.553, 6.292, 6.016], [6.739, 4.906, 8.416], [4.602, 10.347, 6.052], [10.162, 10.208, 6.484], [0.714, 2.523, 7.795], [4.682, 3.587, 5.17], [3.867, 2.398, 7.513], [9.608, 0.863, 12.617], [4.747, 8.696, 15.05], [0.279, 1.008, 5.687], [8.967, 2.213, 9.318], [8.522, 8.689, 9.362], [3.622, 2.554, 5.894], [1.364, 7.972, 9.709], [2.652, 1.879, 12.306], [8.226, 7.449, 12.022], [6.201, 0.14, 6.219], [4.479, 6.776, 8.886], [1.668, 8.63, 11.18], [0.966, 1.458, 10.073], [4.22, 1.172, 8.539], [2.508, 10.012, 10.997], [7.399, 4.626, 5.282], [4.439, 8.884, 5.345], [8.222, 4.952, 7.73], [5.248, 6.187, 5.248], [3.705, 1.447, 9.973], [1.017, 6.368, 7.724], [5.783, 4.693, 5.666], [9.318, 7.638, 8.352], [10.445, 3.947, 12.316], [10.11, 5.152, 11.312], [2.541, 7.457, 11.874], [3.956, 2.084, 13.385], [2.396, 9.444, 14.266], [8.778, 4.847, 6.183], [4.623, 8.642, 12.598], [7.301, 9.563, 6.722], [8.658, 9.953, 5.943], [3.71, 2.793, 14.826], [7.082, 6.757, 12.912], [10.303, 7.266, 7.108], [7.233, 8.884, 15.525], [10.142, 0.188, 8.039], [4.367, 7.405, 7.413], [8.119, 3.254, 10.242], [7.586, 9.566, 8.325], [0.325, 8.695, 6.454], [10.347, 1.604, 8.806], [0.586, 2.57, 6.179], [8.878, 4.679, 10.345], [6.732, 8.081, 6.32], [9.221, 9.83, 10.317], [4.438, 7.904, 10.06], [8.783, 9.438, 21.815], [5.284, 6.715, 22.014], [1.784, 8.189, 23.4], [7.064, 8.08, 19.862], [3.525, 1.793, 23.824], [0.03, 0.353, 22.294], [5.277, 4.186, 21.818], [0.03, 5.602, 22.301], [3.614, 5.636, 16.471], [5.286, 8.188, 23.405], [3.507, 5.408, 20.079], [1.598, 5.738, 18.382], [7.031, 0.351, 22.301], [3.595, 0.126, 20.143], [7.029, 1.791, 23.829], [9.35, 2.791, 15.173], [0.034, 9.484, 23.767], [1.781, 6.714, 22.012], [5.049, 3.004, 12.627], [8.652, 4.205, 19.692], [1.78, 1.465, 22.008], [8.626, 0.24, 18.089], [8.778, 2.938, 23.405], [1.888, 9.103, 19.681], [6.869, 2.905, 19.465], [1.787, 0.084, 18.34], [8.755, 9.332, 19.66], [3.638, 8.103, 19.737], [1.778, 2.937, 23.401], [7.037, 9.484, 23.777], [0.018, 4.765, 20.256], [8.837, 5.74, 18.452], [3.533, 7.045, 23.824], [5.462, 0.538, 18.338], [5.355, 5.673, 18.353], [5.197, 4.089, 19.645], [0.023, 1.264, 18.224], [3.46, 6.61, 18.177], [0.03, 1.79, 23.825], [3.531, 5.602, 22.299], [8.782, 6.715, 22.013], [3.444, 1.422, 18.504], [1.864, 4.186, 19.684], [8.78, 1.468, 22.012], [10.495, 6.939, 17.541], [8.675, 8.197, 17.828], [3.536, 9.487, 23.776], [0.035, 7.042, 23.828], [1.554, 2.618, 18.438], [7.077, 6.765, 18.298], [5.289, 9.436, 21.819], [5.281, 1.464, 22.015], [6.995, 5.347, 20.191], [8.784, 8.188, 23.402], [7.03, 5.6, 22.302], [10.023, 5.628, 16.144], [7.25, 6.242, 16.23], [3.53, 0.351, 22.298], [7.021, 4.233, 23.779], [1.787, 9.436, 21.814], [3.577, 2.849, 20.015], [5.278, 2.939, 23.404], [7.092, 0.039, 20.26], [6.913, 0.842, 16.111], [5.417, 9.397, 19.704], [8.772, 4.188, 21.821], [7.035, 7.041, 23.83], [1.778, 4.186, 21.818], [6.058, 4.699, 12.741], [0.023, 4.233, 23.775], [3.526, 4.236, 23.776], [5.495, 8.357, 17.808], [9.125, 2.737, 13.22], [9.58, 6.533, 11.994], [4.747, 4.094, 16.008], [9.124, 2.798, 18.254], [6.35, 7.271, 14.786], [6.813, 3.611, 16.581], [3.588, 0.165, 16.633], [0.085, 8.42, 16.086], [5.544, 9.918, 16.455], [10.386, 0.272, 20.092], [8.431, 4.558, 15.702], [7.847, 4.349, 13.736], [0.2, 0.449, 16.389], [7.172, 1.879, 17.78], [7.726, 2.746, 11.702], [8.907, 9.596, 16.303], [5.415, 5.261, 14.475], [0.112, 8.157, 19.511], [2.117, 8.116, 17.589], [8.486, 8.92, 12.677], [4.452, 0.532, 13.643], [4.526, 3.073, 17.749], [1.791, 9.637, 16.196]]}, "structure_after_r2SCAN": {"cell_angstrom": [10.5, 10.5, 29.0], "elements": "O Si O O Si O O O Si O O O Si Si O O Si O O Si Si Si O O O O O O O Si Si O O Si O Si Si O Si O O O O O O O Si O O Si O Si O Si O Si O O O Si O O O Si O O Si Si O O O O O O Hf O O Hf O Hf O Hf O O Hf O O O O O O Hf O O Hf Hf O O Hf O Hf O O O O O O Hf Hf Hf O Hf O Hf Hf O Hf O O O O Hf O O O Hf Hf O O Hf O O O Hf O O Hf O O O Hf O O O Sn O Sn O Sc O O O Sn O Sn O O Sn O Sc O O O O O O Sn", "tags": "11101001111001111000000001101101110011010000100011111010011010010000101122212222121121212211212111112211211111222112112211221221122212111222122111111111111111111111111", "positions_angstrom": [[0.449, 9.001, 12.047], [9.562, 9.823, 11.93], [5.994, 6.174, 9.015], [5.727, 4.44, 7.258], [4.187, 7.301, 11.591], [9.86, 3.636, 5.858], [4.069, 10.345, 7.597], [7.782, 7.674, 10.429], [2.325, 1.034, 10.918], [6.715, 3.638, 9.449], [4.809, 5.838, 11.706], [3.89, 1.062, 5.255], [5.192, 7.603, 6.043], [3.983, 9.325, 13.795], [0.844, 5.353, 10.242], [3.152, 5.862, 9.09], [1.598, 6.36, 9.246], [2.062, 2.992, 5.607], [9.553, 6.292, 6.016], [6.739, 4.906, 8.416], [4.602, 10.347, 6.052], [10.162, 10.208, 6.484], [0.714, 2.523, 7.795], [4.682, 3.587, 5.17], [3.867, 2.398, 7.513], [9.644, 0.78, 12.549], [4.724, 8.489, 14.998], [0.279, 1.008, 5.687], [8.953, 2.209, 9.262], [8.506, 8.658, 9.363], [3.622, 2.554, 5.894], [1.367, 7.913, 9.707], [2.649, 1.769, 12.301], [8.226, 7.355, 11.994], [6.201, 0.14, 6.219], [4.479, 6.776, 8.886], [1.697, 8.549, 11.178], [0.989, 1.422, 10.045], [4.22, 1.172, 8.539], [2.517, 9.939, 10.94], [7.399, 4.626, 5.282], [4.439, 8.884, 5.345], [8.222, 4.952, 7.73], [5.248, 6.187, 5.248], [3.76, 1.385, 9.987], [1.017, 6.368, 7.724], [5.783, 4.693, 5.666], [9.318, 7.638, 8.352], [10.443, 3.834, 12.222], [10.111, 5.082, 11.274], [2.566, 7.356, 11.838], [3.997, 1.918, 13.334], [2.412, 9.274, 14.156], [8.778, 4.847, 6.183], [4.683, 8.478, 12.571], [7.301, 9.563, 6.722], [8.658, 9.953, 5.943], [3.756, 2.613, 14.764], [7.089, 6.608, 12.833], [10.303, 7.266, 7.108], [7.241, 8.629, 15.399], [10.142, 0.188, 8.039], [4.367, 7.405, 7.413], [8.101, 3.218, 10.213], [7.586, 9.566, 8.325], [0.325, 8.695, 6.454], [10.347, 1.604, 8.806], [0.586, 2.57, 6.179], [8.837, 4.648, 10.334], [6.732, 8.081, 6.32], [9.231, 9.776, 10.303], [4.439, 7.88, 10.058], [8.818, 9.131, 21.673], [5.319, 6.408, 21.872], [1.819, 7.883, 23.258], [7.096, 7.801, 19.747], [3.56, 1.487, 23.681], [0.065, 0.046, 22.151], [5.312, 3.879, 21.675], [0.065, 5.295, 22.158], [3.696, 5.482, 16.285], [5.321, 7.882, 23.262], [3.53, 5.12, 19.933], [1.64, 5.44, 18.212], [7.066, 0.044, 22.159], [3.617, -0.164, 19.99], [7.064, 1.484, 23.687], [9.366, 2.611, 15.098], [0.069, 9.178, 23.625], [1.816, 6.408, 21.87], [5.074, 2.815, 12.525], [8.688, 3.927, 19.555], [1.815, 1.159, 21.866], [8.66, -0.042, 17.943], [8.813, 2.631, 23.262], [1.922, 8.831, 19.553], [6.893, 2.638, 19.316], [1.81, -0.2, 18.182], [8.787, 9.045, 19.526], [3.67, 7.826, 19.592], [1.813, 2.63, 23.259], [7.072, 9.178, 23.635], [0.05, 4.499, 20.102], [8.863, 5.427, 18.271], [3.568, 6.738, 23.681], [5.497, 0.302, 18.208], [5.376, 5.401, 18.228], [5.22, 3.808, 19.519], [0.052, 0.984, 18.077], [3.485, 6.339, 18.055], [0.065, 1.483, 23.683], [3.566, 5.295, 22.156], [8.818, 6.409, 21.871], [3.453, 1.165, 18.382], [1.887, 3.905, 19.548], [8.815, 1.161, 21.869], [10.546, 6.672, 17.397], [8.706, 7.907, 17.694], [3.571, 9.18, 23.633], [0.07, 6.736, 23.686], [1.568, 2.333, 18.322], [7.107, 6.485, 18.205], [5.324, 9.129, 21.676], [5.316, 1.157, 21.873], [7.038, 5.065, 20.041], [8.82, 7.882, 23.259], [7.066, 5.294, 22.16], [10.038, 5.426, 15.962], [7.217, 5.993, 16.132], [3.566, 0.045, 22.156], [7.056, 3.926, 23.636], [1.822, 9.13, 21.672], [3.605, 2.559, 19.9], [5.313, 2.632, 23.261], [7.132, -0.237, 20.103], [6.951, 0.597, 15.977], [5.451, 9.129, 19.576], [8.807, 3.881, 21.678], [7.07, 6.734, 23.687], [1.813, 3.879, 21.676], [6.086, 4.512, 12.632], [0.058, 3.926, 23.632], [3.562, 3.93, 23.633], [5.557, 8.11, 17.686], [9.146, 2.629, 13.166], [9.606, 6.472, 11.943], [4.795, 3.898, 15.932], [9.146, 2.514, 18.122], [6.295, 7.038, 14.726], [6.821, 3.344, 16.458], [3.619, -0.07, 16.51], [0.135, 8.168, 15.963], [5.586, 9.69, 16.365], [10.433, -0.029, 19.941], [8.429, 4.355, 15.652], [7.867, 4.2, 13.662], [0.227, 0.204, 16.236], [7.222, 1.601, 17.654], [7.721, 2.634, 11.638], [8.934, 9.306, 16.171], [5.426, 5.026, 14.339], [0.152, 7.865, 19.359], [2.158, 7.842, 17.447], [8.501, 8.822, 12.653], [4.481, 0.359, 13.551], [4.506, 2.853, 17.635], [1.818, 9.396, 16.095]]}, "run_times": ["melt and quench of 2 cells with the learned potential PET-MAD, 64 runs (167 atoms): 2,119 to 5,516 s each on 4 vCPUs (AMD EPYC, Intel Xeon).", "r²SCAN relaxation, 127 runs (167 atoms): 116 to 1,240 s each on 16 vCPUs (AMD EPYC, Intel Xeon).", "HSE06 single point, 4 runs (167 atoms): 439 to 842 s each on 16 vCPUs (AMD EPYC, Intel Xeon)."]}